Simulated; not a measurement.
{"series": "on α-cristobalite SiO₂(101) with 4.9 single silanols per nm²: AlL₃ binds at O–H and loses L as HL", "what_changes": "the ligand L", "about": "These values are gathered from the members' own records, and the series may have further members that aren't given here. A pair of members is compared in the methods that have both. The methods disagree on it if two put it in opposite orders, each by more than any stated margin, and it's otherwise too close to tell if one is within that margin. Signs are counted likewise. A percentage is null where the mean size is within the margin. Agreement between methods doesn't show that they're right.", "quantities": [{"quantity": "the barrier from the lowest earlier minimum on the surface to the saddle, in eV", "methods_and_checks": ["Plane-wave PAW DFT on slabs in the DFT code, with no zero-point terms. A learned potential proposed the structures, r²SCAN+rVV10 converged them, and any other method is a single point on those. This sort of step missed our check against measurements. Against 4 measured apparent activation energies, of silanes with silica's OH and of water with Al–CH₃, with zero-point terms added, r²SCAN+rVV10 was off by 0.27 eV on average (31% of their mean size), and too low in 2. On the same structures the error was 0.26 eV (30%) in HSE06-D3(BJ), 0.28 eV (33%) in rev-vdW-DF2, 0.48 eV (56%) in RPBE. Of 5 differences over 0.3 eV between those cases, r²SCAN+rVV10 had the right sign in 3, and was off by 0.45 eV (55%) on average. One reference was measured in supercritical CO₂, and one is our slope through two measured rates. No barrier of a metal precursor, or on a nitride, was checked. As a rough test of energies, one molecule's ligand exchanges in r²SCAN+rVV10 released this share of a whole cycle's measured heat, which includes the film's condensation: 72% for Al₂O₃. RPBE has no dispersion term, so can put a state that dispersion binds, as it does a large adsorbed molecule, far too high. The methods' agreement is therefore also counted without it. A value “on a cluster” is a hybrid's on the slab, corrected to the named method on a cluster that is cut from it, and so isn't independent of that hybrid's."], "members": [{"member": "Cl (monomer)", "note": "Its own record lists a doubt.", "r²SCAN+rVV10": 0.6, "CCSD(T) on a cluster": 0.7, "HSE06-D3(BJ)": 0.62, "rev-vdW-DF2": 0.59, "RPBE": 0.8, "ωB97M-V": 0.67}, {"member": "Et (monomer)", "r²SCAN+rVV10": 0.54, "CCSD(T) on a cluster": 0.69, "HSE06-D3(BJ)": 0.56, "rev-vdW-DF2": 0.51, "RPBE": 0.41, "ωB97M-V": 0.68}, {"member": "Me (monomer)", "r²SCAN+rVV10": 0.49, "CCSD(T) on a cluster": 0.64, "HSE06-D3(BJ)": 0.51, "rev-vdW-DF2": 0.47, "RPBE": 0.41, "ωB97M-V": 0.62}], "agreement": {"margin": 0.03, "all methods but CCSD(T) on a cluster and RPBE": {"on_each_member's_sign": {"agree": 3, "disagree": 0}, "on_each_pair's_order": {"agree": 2, "disagree": 0, "too_close_to_tell": 1}}, "all methods": {"on_each_member's_sign": {"agree": 3, "disagree": 0}, "on_each_pair's_order": {"agree": 1, "disagree": 0, "too_close_to_tell": 2}}, "HSE06-D3(BJ) against r²SCAN+rVV10": {"on_each_member's_sign": {"agree": 3, "disagree": 0}, "on_each_pair's_order": {"agree": 3, "disagree": 0}, "mean_difference": 0.02, "mean_absolute_difference_as_percent_of_the_mean_size": 3.7, "mean_absolute_difference_in_changes_between_members_as_percent_of_their_mean_size": 0.0}, "rev-vdW-DF2 against r²SCAN+rVV10": {"on_each_member's_sign": {"agree": 3, "disagree": 0}, "on_each_pair's_order": {"agree": 3, "disagree": 0}, "mean_difference": -0.02, "mean_absolute_difference_as_percent_of_the_mean_size": 3.7, "mean_absolute_difference_in_changes_between_members_as_percent_of_their_mean_size": 18.2}, "ωB97M-V against r²SCAN+rVV10": {"on_each_member's_sign": {"agree": 3, "disagree": 0}, "on_each_pair's_order": {"agree": 2, "disagree": 0, "too_close_to_tell": 1}, "mean_difference": 0.113, "mean_absolute_difference_as_percent_of_the_mean_size": 20.9, "mean_absolute_difference_in_changes_between_members_as_percent_of_their_mean_size": 63.6}, "CCSD(T) on a cluster against r²SCAN+rVV10": {"on_each_member's_sign": {"agree": 3, "disagree": 0}, "on_each_pair's_order": {"agree": 2, "disagree": 0, "too_close_to_tell": 1}, "mean_difference": 0.133, "mean_absolute_difference_as_percent_of_the_mean_size": 24.5, "mean_absolute_difference_in_changes_between_members_as_percent_of_their_mean_size": 45.5}, "RPBE against r²SCAN+rVV10": {"on_each_member's_sign": {"agree": 3, "disagree": 0}, "on_each_pair's_order": {"agree": 2, "disagree": 0, "too_close_to_tell": 1}, "mean_difference": -0.00333, "mean_absolute_difference_as_percent_of_the_mean_size": 25.2, "mean_absolute_difference_in_changes_between_members_as_percent_of_their_mean_size": 300.0}}}, {"quantity": "the largest rise on the whole way from the reactants to the products, any desorption included, in eV", "methods_and_checks": ["Plane-wave PAW DFT on slabs in the DFT code, with no zero-point terms. A learned potential proposed the structures, r²SCAN+rVV10 converged them, and any other method is a single point on those. This sort of step missed our check against measurements. Against 4 measured apparent activation energies, of silanes with silica's OH and of water with Al–CH₃, with zero-point terms added, r²SCAN+rVV10 was off by 0.27 eV on average (31% of their mean size), and too low in 2. On the same structures the error was 0.26 eV (30%) in HSE06-D3(BJ), 0.28 eV (33%) in rev-vdW-DF2, 0.48 eV (56%) in RPBE. Of 5 differences over 0.3 eV between those cases, r²SCAN+rVV10 had the right sign in 3, and was off by 0.45 eV (55%) on average. One reference was measured in supercritical CO₂, and one is our slope through two measured rates. No barrier of a metal precursor, or on a nitride, was checked. As a rough test of energies, one molecule's ligand exchanges in r²SCAN+rVV10 released this share of a whole cycle's measured heat, which includes the film's condensation: 72% for Al₂O₃. RPBE has no dispersion term, so can put a state that dispersion binds, as it does a large adsorbed molecule, far too high. The methods' agreement is therefore also counted without it. A value “on a cluster” is a hybrid's on the slab, corrected to the named method on a cluster that is cut from it, and so isn't independent of that hybrid's."], "members": [{"member": "Cl (monomer)", "note": "Its own record lists a doubt.", "r²SCAN+rVV10": 0.6, "CCSD(T) on a cluster": 0.7, "HSE06-D3(BJ)": 0.62, "rev-vdW-DF2": 0.59, "RPBE": 0.8, "ωB97M-V": 0.67}, {"member": "Et (monomer)", "r²SCAN+rVV10": 0.54, "CCSD(T) on a cluster": 0.69, "HSE06-D3(BJ)": 0.56, "rev-vdW-DF2": 0.51, "RPBE": 0.41, "ωB97M-V": 0.68}, {"member": "Me (monomer)", "r²SCAN+rVV10": 0.49, "CCSD(T) on a cluster": 0.64, "HSE06-D3(BJ)": 0.51, "rev-vdW-DF2": 0.47, "RPBE": 0.41, "ωB97M-V": 0.62}], "agreement": {"margin": 0.03, "all methods but CCSD(T) on a cluster and RPBE": {"on_each_member's_sign": {"agree": 3, "disagree": 0}, "on_each_pair's_order": {"agree": 2, "disagree": 0, "too_close_to_tell": 1}}, "all methods": {"on_each_member's_sign": {"agree": 3, "disagree": 0}, "on_each_pair's_order": {"agree": 1, "disagree": 0, "too_close_to_tell": 2}}, "HSE06-D3(BJ) against r²SCAN+rVV10": {"on_each_member's_sign": {"agree": 3, "disagree": 0}, "on_each_pair's_order": {"agree": 3, "disagree": 0}, "mean_difference": 0.02, "mean_absolute_difference_as_percent_of_the_mean_size": 3.7, "mean_absolute_difference_in_changes_between_members_as_percent_of_their_mean_size": 0.0}, "rev-vdW-DF2 against r²SCAN+rVV10": {"on_each_member's_sign": {"agree": 3, "disagree": 0}, "on_each_pair's_order": {"agree": 3, "disagree": 0}, "mean_difference": -0.02, "mean_absolute_difference_as_percent_of_the_mean_size": 3.7, "mean_absolute_difference_in_changes_between_members_as_percent_of_their_mean_size": 18.2}, "ωB97M-V against r²SCAN+rVV10": {"on_each_member's_sign": {"agree": 3, "disagree": 0}, "on_each_pair's_order": {"agree": 2, "disagree": 0, "too_close_to_tell": 1}, "mean_difference": 0.113, "mean_absolute_difference_as_percent_of_the_mean_size": 20.9, "mean_absolute_difference_in_changes_between_members_as_percent_of_their_mean_size": 63.6}, "CCSD(T) on a cluster against r²SCAN+rVV10": {"on_each_member's_sign": {"agree": 3, "disagree": 0}, "on_each_pair's_order": {"agree": 2, "disagree": 0, "too_close_to_tell": 1}, "mean_difference": 0.133, "mean_absolute_difference_as_percent_of_the_mean_size": 24.5, "mean_absolute_difference_in_changes_between_members_as_percent_of_their_mean_size": 45.5}, "RPBE against r²SCAN+rVV10": {"on_each_member's_sign": {"agree": 3, "disagree": 0}, "on_each_pair's_order": {"agree": 2, "disagree": 0, "too_close_to_tell": 1}, "mean_difference": -0.00333, "mean_absolute_difference_as_percent_of_the_mean_size": 25.2, "mean_absolute_difference_in_changes_between_members_as_percent_of_their_mean_size": 300.0}}}, {"quantity": "the saddle's energy from the gas, in eV", "methods_and_checks": ["Plane-wave PAW DFT on slabs in the DFT code, with no zero-point terms. A learned potential proposed the structures, r²SCAN+rVV10 converged them, and any other method is a single point on those. This sort of step missed our check against measurements. Against 4 measured apparent activation energies, of silanes with silica's OH and of water with Al–CH₃, with zero-point terms added, r²SCAN+rVV10 was off by 0.27 eV on average (31% of their mean size), and too low in 2. On the same structures the error was 0.26 eV (30%) in HSE06-D3(BJ), 0.28 eV (33%) in rev-vdW-DF2, 0.48 eV (56%) in RPBE. Of 5 differences over 0.3 eV between those cases, r²SCAN+rVV10 had the right sign in 3, and was off by 0.45 eV (55%) on average. One reference was measured in supercritical CO₂, and one is our slope through two measured rates. No barrier of a metal precursor, or on a nitride, was checked. As a rough test of energies, one molecule's ligand exchanges in r²SCAN+rVV10 released this share of a whole cycle's measured heat, which includes the film's condensation: 72% for Al₂O₃. RPBE has no dispersion term, so can put a state that dispersion binds, as it does a large adsorbed molecule, far too high. The methods' agreement is therefore also counted without it. A value “on a cluster” is a hybrid's on the slab, corrected to the named method on a cluster that is cut from it, and so isn't independent of that hybrid's."], "members": [{"member": "Cl (monomer)", "note": "Its own record lists a doubt.", "r²SCAN+rVV10": -1.11, "CCSD(T) on a cluster": -0.97, "HSE06-D3(BJ)": -1.14, "rev-vdW-DF2": -0.93, "RPBE": -0.05, "ωB97M-V": -1.01}, {"member": "Et (monomer)", "r²SCAN+rVV10": -0.8, "CCSD(T) on a cluster": -0.65, "HSE06-D3(BJ)": -0.8, "rev-vdW-DF2": -0.64, "RPBE": 0.39, "ωB97M-V": -0.66}, {"member": "Me (monomer)", "r²SCAN+rVV10": -0.62, "CCSD(T) on a cluster": -0.43, "HSE06-D3(BJ)": -0.6, "rev-vdW-DF2": -0.46, "RPBE": 0.19, "ωB97M-V": -0.44}], "agreement": {"margin": 0.03, "all methods but CCSD(T) on a cluster and RPBE": {"on_each_member's_sign": {"agree": 3, "disagree": 0}, "on_each_pair's_order": {"agree": 3, "disagree": 0}}, "all methods": {"on_each_member's_sign": {"agree": 1, "disagree": 2}, "on_each_pair's_order": {"agree": 2, "disagree": 1}}, "HSE06-D3(BJ) against r²SCAN+rVV10": {"on_each_member's_sign": {"agree": 3, "disagree": 0}, "on_each_pair's_order": {"agree": 3, "disagree": 0}, "mean_difference": -0.00333, "mean_absolute_difference_as_percent_of_the_mean_size": 2.0, "mean_absolute_difference_in_changes_between_members_as_percent_of_their_mean_size": 10.2}, "rev-vdW-DF2 against r²SCAN+rVV10": {"on_each_member's_sign": {"agree": 3, "disagree": 0}, "on_each_pair's_order": {"agree": 3, "disagree": 0}, "mean_difference": 0.167, "mean_absolute_difference_as_percent_of_the_mean_size": 19.8, "mean_absolute_difference_in_changes_between_members_as_percent_of_their_mean_size": 4.1}, "ωB97M-V against r²SCAN+rVV10": {"on_each_member's_sign": {"agree": 3, "disagree": 0}, "on_each_pair's_order": {"agree": 3, "disagree": 0}, "mean_difference": 0.14, "mean_absolute_difference_as_percent_of_the_mean_size": 16.6, "mean_absolute_difference_in_changes_between_members_as_percent_of_their_mean_size": 16.3}, "CCSD(T) on a cluster against r²SCAN+rVV10": {"on_each_member's_sign": {"agree": 3, "disagree": 0}, "on_each_pair's_order": {"agree": 3, "disagree": 0}, "mean_difference": 0.16, "mean_absolute_difference_as_percent_of_the_mean_size": 19.0, "mean_absolute_difference_in_changes_between_members_as_percent_of_their_mean_size": 10.2}, "RPBE against r²SCAN+rVV10": {"on_each_member's_sign": {"agree": 1, "disagree": 2}, "on_each_pair's_order": {"agree": 2, "disagree": 1}, "mean_difference": 1.02, "mean_absolute_difference_as_percent_of_the_mean_size": 120.9, "mean_absolute_difference_in_changes_between_members_as_percent_of_their_mean_size": 77.6}}}, {"quantity": "the adsorption energy, in eV", "methods_and_checks": ["Plane-wave PAW DFT on slabs in the DFT code, with no zero-point terms. A learned potential proposed the structures, r²SCAN+rVV10 converged them, and any other method is a single point on those. This sort of step missed our check against measurements. Against 4 measured apparent activation energies, of silanes with silica's OH and of water with Al–CH₃, with zero-point terms added, r²SCAN+rVV10 was off by 0.27 eV on average (31% of their mean size), and too low in 2. On the same structures the error was 0.26 eV (30%) in HSE06-D3(BJ), 0.28 eV (33%) in rev-vdW-DF2, 0.48 eV (56%) in RPBE. Of 5 differences over 0.3 eV between those cases, r²SCAN+rVV10 had the right sign in 3, and was off by 0.45 eV (55%) on average. One reference was measured in supercritical CO₂, and one is our slope through two measured rates. No barrier of a metal precursor, or on a nitride, was checked. As a rough test of energies, one molecule's ligand exchanges in r²SCAN+rVV10 released this share of a whole cycle's measured heat, which includes the film's condensation: 72% for Al₂O₃. RPBE has no dispersion term, so can put a state that dispersion binds, as it does a large adsorbed molecule, far too high. The methods' agreement is therefore also counted without it. A value “on a cluster” is a hybrid's on the slab, corrected to the named method on a cluster that is cut from it, and so isn't independent of that hybrid's."], "members": [{"member": "Cl (monomer)", "note": "Its own record lists a doubt.", "r²SCAN+rVV10": -1.72, "CCSD(T) on a cluster": -1.67, "HSE06-D3(BJ)": -1.77, "rev-vdW-DF2": -1.52, "RPBE": -0.85, "ωB97M-V": -1.68}, {"member": "Et (monomer)", "r²SCAN+rVV10": -1.34, "CCSD(T) on a cluster": -1.35, "HSE06-D3(BJ)": -1.36, "rev-vdW-DF2": -1.15, "RPBE": -0.01, "ωB97M-V": -1.34}, {"member": "Me (monomer)", "r²SCAN+rVV10": -1.11, "CCSD(T) on a cluster": -1.07, "HSE06-D3(BJ)": -1.11, "rev-vdW-DF2": -0.93, "RPBE": -0.23, "ωB97M-V": -1.06}], "agreement": {"margin": 0.03, "all methods but CCSD(T) on a cluster and RPBE": {"on_each_member's_sign": {"agree": 3, "disagree": 0}, "on_each_pair's_order": {"agree": 3, "disagree": 0}}, "all methods": {"on_each_member's_sign": {"agree": 2, "disagree": 0, "too_close_to_tell": 1}, "on_each_pair's_order": {"agree": 2, "disagree": 1}}, "HSE06-D3(BJ) against r²SCAN+rVV10": {"on_each_member's_sign": {"agree": 3, "disagree": 0}, "on_each_pair's_order": {"agree": 3, "disagree": 0}, "mean_difference": -0.0233, "mean_absolute_difference_as_percent_of_the_mean_size": 1.7, "mean_absolute_difference_in_changes_between_members_as_percent_of_their_mean_size": 8.2}, "rev-vdW-DF2 against r²SCAN+rVV10": {"on_each_member's_sign": {"agree": 3, "disagree": 0}, "on_each_pair's_order": {"agree": 3, "disagree": 0}, "mean_difference": 0.19, "mean_absolute_difference_as_percent_of_the_mean_size": 13.7, "mean_absolute_difference_in_changes_between_members_as_percent_of_their_mean_size": 3.3}, "ωB97M-V against r²SCAN+rVV10": {"on_each_member's_sign": {"agree": 3, "disagree": 0}, "on_each_pair's_order": {"agree": 3, "disagree": 0}, "mean_difference": 0.03, "mean_absolute_difference_as_percent_of_the_mean_size": 2.2, "mean_absolute_difference_in_changes_between_members_as_percent_of_their_mean_size": 8.2}, "CCSD(T) on a cluster against r²SCAN+rVV10": {"on_each_member's_sign": {"agree": 3, "disagree": 0}, "on_each_pair's_order": {"agree": 3, "disagree": 0}, "mean_difference": 0.0267, "mean_absolute_difference_as_percent_of_the_mean_size": 2.4, "mean_absolute_difference_in_changes_between_members_as_percent_of_their_mean_size": 9.8}, "RPBE against r²SCAN+rVV10": {"on_each_member's_sign": {"agree": 2, "disagree": 0, "too_close_to_tell": 1}, "on_each_pair's_order": {"agree": 2, "disagree": 1}, "mean_difference": 1.03, "mean_absolute_difference_as_percent_of_the_mean_size": 73.9, "mean_absolute_difference_in_changes_between_members_as_percent_of_their_mean_size": 75.4}}}, {"quantity": "the reaction energy, in eV", "methods_and_checks": ["Plane-wave PAW DFT on slabs in the DFT code, with no zero-point terms. A learned potential proposed the structures, r²SCAN+rVV10 converged them, and any other method is a single point on those. This sort of step missed our check against measurements. Against 4 measured apparent activation energies, of silanes with silica's OH and of water with Al–CH₃, with zero-point terms added, r²SCAN+rVV10 was off by 0.27 eV on average (31% of their mean size), and too low in 2. On the same structures the error was 0.26 eV (30%) in HSE06-D3(BJ), 0.28 eV (33%) in rev-vdW-DF2, 0.48 eV (56%) in RPBE. Of 5 differences over 0.3 eV between those cases, r²SCAN+rVV10 had the right sign in 3, and was off by 0.45 eV (55%) on average. One reference was measured in supercritical CO₂, and one is our slope through two measured rates. No barrier of a metal precursor, or on a nitride, was checked. As a rough test of energies, one molecule's ligand exchanges in r²SCAN+rVV10 released this share of a whole cycle's measured heat, which includes the film's condensation: 72% for Al₂O₃. RPBE has no dispersion term, so can put a state that dispersion binds, as it does a large adsorbed molecule, far too high. The methods' agreement is therefore also counted without it. A value “on a cluster” is a hybrid's on the slab, corrected to the named method on a cluster that is cut from it, and so isn't independent of that hybrid's."], "members": [{"member": "Cl (monomer)", "note": "Its own record lists a doubt.", "r²SCAN+rVV10": -1.33, "CCSD(T) on a cluster": -1.37, "HSE06-D3(BJ)": -1.35, "rev-vdW-DF2": -1.19, "RPBE": -0.6, "ωB97M-V": -1.33}, {"member": "Et (monomer)", "r²SCAN+rVV10": -2.88, "HSE06-D3(BJ)": -2.8, "rev-vdW-DF2": -2.65, "RPBE": -1.91, "ωB97M-V": -2.85}, {"member": "Me (monomer)", "r²SCAN+rVV10": -2.74, "HSE06-D3(BJ)": -2.65, "rev-vdW-DF2": -2.52, "RPBE": -1.93, "ωB97M-V": -2.68}], "agreement": {"margin": 0.03, "all methods but CCSD(T) on a cluster and RPBE": {"on_each_member's_sign": {"agree": 3, "disagree": 0}, "on_each_pair's_order": {"agree": 3, "disagree": 0}}, "all methods": {"on_each_member's_sign": {"agree": 3, "disagree": 0}, "on_each_pair's_order": {"agree": 2, "disagree": 0, "too_close_to_tell": 1}}, "HSE06-D3(BJ) against r²SCAN+rVV10": {"on_each_member's_sign": {"agree": 3, "disagree": 0}, "on_each_pair's_order": {"agree": 3, "disagree": 0}, "mean_difference": 0.05, "mean_absolute_difference_as_percent_of_the_mean_size": 2.7, "mean_absolute_difference_in_changes_between_members_as_percent_of_their_mean_size": 7.1}, "rev-vdW-DF2 against r²SCAN+rVV10": {"on_each_member's_sign": {"agree": 3, "disagree": 0}, "on_each_pair's_order": {"agree": 3, "disagree": 0}, "mean_difference": 0.197, "mean_absolute_difference_as_percent_of_the_mean_size": 8.5, "mean_absolute_difference_in_changes_between_members_as_percent_of_their_mean_size": 5.8}, "ωB97M-V against r²SCAN+rVV10": {"on_each_member's_sign": {"agree": 3, "disagree": 0}, "on_each_pair's_order": {"agree": 3, "disagree": 0}, "mean_difference": 0.03, "mean_absolute_difference_as_percent_of_the_mean_size": 1.3, "mean_absolute_difference_in_changes_between_members_as_percent_of_their_mean_size": 3.9}, "RPBE against r²SCAN+rVV10": {"on_each_member's_sign": {"agree": 3, "disagree": 0}, "on_each_pair's_order": {"agree": 2, "disagree": 0, "too_close_to_tell": 1}, "mean_difference": 0.837, "mean_absolute_difference_as_percent_of_the_mean_size": 36.1, "mean_absolute_difference_in_changes_between_members_as_percent_of_their_mean_size": 15.5}}}]}